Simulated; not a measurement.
{"formula": "K3IrCl6", "space_group": "P2_1/c", "property": "effective masses", "method": {"name": "r²SCAN+rVV10 without spin–orbit coupling or phonons, as the bare bands' conductivity masses, averaged over each edge's carriers at 300 K", "program": "The DFT code and BoltzTraP2 26.3.1"}, "notes": ["A carrier's mass is the harmonic mean over directions.", "The distance to the next band is the least at one k-point, among the states within 0.1 eV of the edge.", "Spin–orbit coupling on its heavy atoms can change the masses markedly.", "Coordinates of k are in the reciprocal axes of the conventional cell.", "The remaining notes are on the crystal's structure and ground state.", "In our tests on compounds of Rh, Ir, Pd, Pt or Au with oxygen or a halogen, the gap in r²SCAN+rVV10 was typically 30 to 50% narrower than HSE06's, which may itself be too wide.", "With spin–orbit coupling a gap in r²SCAN+rVV10 is usually too narrow, so it needn't be nearer the real one than the gap without."], "caution": "Some of these results are doubtful; see the notes after them.", "values": {"electron_mass_mₑ": 2.1, "electron_masses_by_direction_mₑ": {"at 3° from c": 1.5, "along b": 1.9, "at 3° from the normal to the bc plane": 4.7}, "electron_density_of_states_mass_mₑ": 3.4, "effective_density_of_conduction_states_at_300_K_per_cm3": 1.5e+20, "conduction_bottom_at": "zone-boundary point k = (0.5, 0.5, −0.5)", "distance_to_the_next_conduction_band_eV": 0.0, "hole_mass_mₑ": 18, "hole_masses_by_direction_mₑ": {"at 5° from c": 13, "along b": 17, "at 5° from the normal to the bc plane": 31}, "hole_density_of_states_mass_mₑ": 16, "effective_density_of_valence_states_at_300_K_per_cm3": 1.6e+21, "valence_top_at": "Γ", "distance_to_the_next_valence_band_eV": 0.0}, "structure": {"cell": {"a": 12.433, "b": 7.405, "c": 11.755, "beta": 108.13}, "sites": [["K", "4e", 0.098, 0.0454, 0.3581], ["K", "4e", 0.3166, 0.5693, 0.2648], ["K", "4e", 0.3176, 0.0673, 0.1145], ["Ir", "2a", 0, 0, 0], ["Ir", "2d", 0.5, 0, 0.5], ["Cl", "4e", 0.0919, 0.2386, 0.6025], ["Cl", "4e", 0.1191, 0.0028, 0.8784], ["Cl", "4e", 0.124, 0.6893, 0.6419], ["Cl", "4e", 0.3504, 0.6934, 0.0053], ["Cl", "4e", 0.3586, 0.2066, 0.3965], ["Cl", "4e", 0.4999, 0.1315, 0.6827]], "relaxed_in": "r²SCAN+rVV10", "starting_structure": "a calculated one from the Materials Project"}, "ground_state": {"method": "r²SCAN+rVV10", "program": "dft", "energy_above_hull_meV_per_atom": 0, "magnetic_order": "none"}, "notes_on_the_results": {"notes": ["Two bands meet at the conduction bottom, to within 5 meV.", "The valence band comes within 0.02 eV of its top at the zone-boundary point k = (0.5, 0.5, −0.5) too.", "The remaining notes are on the crystal's structure and ground state.", "The ground state's band edges weren't searched for again with spin–orbit coupling, so its gap with that may be too wide."], "on_the_method": {"known_error": "We have no test on bands as narrow as its holes', whose masses depend strongly on the functional, and whose real carriers often hop as small polarons."}}, "run_times": {"this_property": ["r²SCAN+rVV10 single point with band energies, 6 runs (40 atoms, 12 k-points): from 12 s (bands at 5 k-points) to 2.7 min (bands at 320 k-points) on 16 vCPUs (AMD EPYC), summing to 8.6 min.", "BoltzTraP2, band interpolation and Boltzmann transport (40 atoms, 18 bands, 395 irreducible k-points): 12 s on 4 vCPUs (AMD EPYC).", "Together these used 2.3 vCPU-hours."]}}